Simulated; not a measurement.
{"formula": "Zn2Mo3O8", "space_group": "P6_3mc", "property": "relaxed structure and ground state", "method": {"name": "PBE+D3", "program": "dft", "in_general": "The crystal is relaxed with density functional theory in a plane-wave PAW code, using PBE+D3, with spin. That is PBE, a GGA functional, with the D3(BJ) correction for dispersion forces. DFT starts from a learned potential's guess (PET-MAD or PET-OMat) where that lies near the starting structure, and from the starting structure too where the guess goes far. A few collinear magnetic orders are tried wherever a moment survives, and the relaxation keeps the starting symmetry unless such an order lowers it. All this is at 0 K, for perfectly ordered crystals, without zero-point energy, spin–orbit coupling or a Hubbard U."}, "values": {"volume_Å3_per_atom": 11.08, "density_g_per_cm3": 6.3, "formation_energy_eV_per_atom": -1.801, "band_gap_eV": 1.68, "least_direct_gap_eV": 1.7, "magnetic_order": "none"}, "structure": {"cell": {"a": 5.779, "c": 9.955}, "sites": [["Zn", "2b", "1/3", "2/3", 0], ["Zn", "2b", "1/3", "2/3", 0.4325], ["Mo", "6c", 0.1455, 0.8545, 0.6989], ["O", "2a", 0, 0, 0.0572], ["O", "2b", "1/3", "2/3", 0.8042], ["O", "6c", 0.1659, 0.8341, 0.3164], ["O", "6c", 0.4884, 0.5116, 0.5844]], "relaxed_in": "PBE+D3", "starting_structure": "a measured one from the Crystallography Open Database", "before_relaxation": {"space_group": "P6_3mc", "cell": {"a": 5.784, "c": 9.9}, "sites": [["Zn", "2b", "1/3", "2/3", 0], ["Zn", "2b", "1/3", "2/3", 0.4353], ["Mo", "6c", 0.146, 0.854, 0.6986], ["O", "2a", 0, 0, 0.0567], ["O", "2b", "1/3", "2/3", 0.8034], ["O", "6c", 0.1672, 0.8328, 0.3152], ["O", "6c", 0.4884, 0.5116, 0.5823]]}}, "measured": ["Measured at an unlisted temperature: a = 5.784 Å and c = 9.900 Å (Abe et al., Journal of Solid State Chemistry, 2009; COD 1563740). The relaxed volume is 0.4% larger. In the measured cell, the relaxed fractional coordinates put every atom within 0.04 Å of its measured place."], "notes_on_the_results": {"notes": ["Relaxed Zn₂Mo₃O₈: space group P6_3mc, 26 atoms in the primitive cell, 11.08 Å³ per atom, 6.30 g/cm³", "Neighbours: Zn1 has 4 O (1 at 1.95 and 3 at 1.97 Å) [ZnO₄ tetrahedron, angles 103 to 115°]. Zn2 has 6 O (3 at 2.04 and 3 at 2.17 Å) [ZnO₆ octahedron, angles 77 to 96°]. Mo has 6 O at 1.96 to 2.15 Å and 2 Mo at 2.52 Å [MoO₆ octahedron, uneven bonds, angles 79 to 101°]. O1 has 3 Mo at 2.03 Å. O2 has 1 Zn at 1.95 Å and 3 Mo at 2.15 Å. O3 has 2 Mo at 1.96 Å and 1 Zn at 2.04 Å. O4 has 2 Zn at 1.97 and 2.17 Å and 2 Mo at 2.08 Å. The shortest Zn–Mo distance is 3.25 Å and Zn–Zn 3.40 Å.", "Formation energy: −1.801 eV per atom, from hcp Zn (space group P6_3/mmc), bcc Mo (space group Im-3m) and O₂ molecules.", "Magnetism: no moments survive from a start with parallel spins.", "Band gap (PBE+D3): 1.68 eV, indirect, from a point near k = (0.33, 0.19, 0) to M. At their nearest, the two edges' k-points lie 0.23 Å⁻¹ apart. The least direct gap is 1.70 eV, at a point near k = (0.43, 0, 0). Here k is in the reciprocal axes of the conventional cell."]}, "run_times": {"this_calculation": ["The learned potential PET-MAD, first guess at the structure, which DFT may not use (26 atoms): 13 s on 4 vCPUs (AMD EPYC).", "PBE+D3 single point, 2 runs (26 atoms): 29 s (196 k-points) and 30 s (48 k-points, spin-polarised) on 4 vCPUs.", "PBE+D3 relaxation (26 atoms, 48 k-points, 6 steps): 28 s on 4 vCPUs (AMD EPYC).", "PBE+D3 single point with band energies (26 atoms, 48 k-points, bands at 50 k-points): 8 s on 16 vCPUs (AMD EPYC).", "PBE+D3 single point with band energies (26 atoms, 48 k-points, bands at 24 k-points): 19 s on 4 vCPUs (AMD EPYC).", "s-dftd3, D3 dispersion energies at several volumes (26 atoms): 1 s on 4 vCPUs (Intel Xeon).", "Together these used 10 vCPU-minutes."]}}